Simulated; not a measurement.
{"formula": "NiSbS", "space_group": "P2_13", "property": "plasma frequency and Fermi velocity", "method": {"name": "r²SCAN", "program": "The DFT code and BoltzTraP2 26.3.1", "known_error": "In our tests on 28 metals, its plasma frequencies missed the measured ones by 13% in the median and were mostly too high, most of all in the magnets Fe and FeSn, at 1.7 and 2.6 times the measured."}, "notes": ["BoltzTraP2 interpolated the bands from 69 irreducible k-points. The sums over the Fermi surface are at 300 K, without spin–orbit coupling. The plasma frequency is Drude's, unscreened. All electrons are taken to have one mean free path λ, which isn't calculated. Correlations that make electrons heavier are left out."], "values": {"plasma_frequency_eV": 2.51, "rms_fermi_velocity_1e5_m_per_s": 3.16, "resistivity_times_mean_free_path_1e-16_ohm_m2": 28.6}, "structure": {"cell": {"a": 5.933}, "sites": [["Ni", "4a", 0.267, 0.267, 0.267], ["Sb", "4a", 0.6226, 0.6226, 0.6226], ["S", "4a", 0.8689, 0.8689, 0.8689]], "relaxed_in": "r²SCAN", "starting_structure": "a measured one from the Crystallography Open Database"}, "ground_state": {"method": "r²SCAN", "program": "dft", "energy_above_hull_meV_per_atom": 0, "magnetic_order": "none"}, "run_times": {"this_property": ["r²SCAN single point with band energies (12 atoms, 250 k-points, bands at 35 k-points): 43 s on 4 vCPUs (Intel Xeon).", "r²SCAN single point with band energies, 2 runs (12 atoms, 250 k-points): 12 s (bands at 69 k-points) and 64 s (bands at 320 k-points) on 16 vCPUs.", "BoltzTraP2, band interpolation and Boltzmann transport, 2 runs (12 atoms, 4 bands): 2 s (35 irreducible k-points) and 3 s (69 irreducible k-points) on 4 vCPUs (Intel Xeon).", "Together these used 23 vCPU-minutes."]}}